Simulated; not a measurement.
{"film": "amorphous InGaZnO₄", "defect": "one added H", "method": "Plane-wave PAW DFT in VASP 6.6.1, with the potentials In_d, Ga_d_GW, Zn, O and H, at 450 eV, in a periodic amorphous cell of about 72 metal atoms, made self-consistent at the one k-point (¼, ¼, ¼). Each run begins with a rough one in PBEsol, which in a charged cell gives a BRMIX warning, as it starts from neutral atoms. Every run is a single point at a structure that r²SCAN relaxed in our DFT code, in a cell that a learned potential had quenched. A defect's structure is a minimum from a search about one site. It needn't be the lowest there, nor its charge the stable one. The cell has one defect for about 100 O, and a uniform background cancels any charge. Its O are matched to the perfect film's by the least movement, which also names any vacant site, and a distance from the defect is from the nearest of that site and its H. The O K edge is the absorption of X-rays by one O's 1s electron, in the dipole approximation, as the mean of three polarisations. The cell is made self-consistent, without spin, with a whole 1s electron or half of one taken from that O and from the cell, in the meta-GGA r²SCAN or LAK. With that density held, the empty levels are found at four special k-points. A line's energy is its level, plus the cost in total energy of the whole hole in the same functional, plus one constant for each method, which puts crystalline ZnO's highest peak at 537.6 eV, the median of seven published spectra, which span 1.1 eV. Lines are Gaussians, 1 eV wide at half height, and there are no vibrations or excitations of a second electron. Everything is for 528 to 548 eV. The edge is where the cross-section first reaches 0.25 Mb, the mean energy is weighted by it, and a peak is a maximum that stands out by 3% of the highest. An initial-state shift is the depth of r²SCAN's 1s level with no hole, less the mean in the perfect cell. For that, the levels of the half of the atoms that lie furthest from the defect are aligned with the perfect cell's. The O is the hydroxyl's, or at a vacancy the one within 4 Å whose level the vacancy changes most, up or down. It's compared with the O at the same site of the perfect film. A film's spectrum would be the mean over all its O. The initial-state shifts aren't corrected for the charged defect's periodic images or background. In, Ga and Zn count as bonded to O within 2.65, 2.35 and 2.5 Å, and to H within 2.45, 2.2 and 2.25, and H to O within 1.3.", "film's_making": "The film is modelled by 8 cubic, periodic and stoichiometric cells of 168 atoms, with no surface and no hydrogen of their own. A learned potential cooled each from a melt, at 10 K/ps from 1,900 to 700 K, at no pressure. r²SCAN relaxed the cells to zero pressure, though a cube keeps a shear stress of about 1 GPa, and aged them: it put a vacancy (neutral, and +2) or a proton at each O, or a hydride beside each metal atom, relaxed, undid that and relaxed again, and kept any form that was over 0.04 eV lower with no O–O or metal–metal bond. A wider search can still find lower ones. A sputtered or ALD film isn't made so, and its structure may differ.", "known_errors": "At three sites in r²SCAN with a whole hole, a 3×3×3 mesh in place of the four k-points changed the cross-section by 1% on average, and moved the edge and peaks by at most 0.1 eV, though a faint peak can come or go. No larger cell was tried, and no second code has repeated a spectrum.", "lab_check": "Six measured peaks of crystalline β-Ga₂O₃, In₂O₃ and Mg(OH)₂ were compared with our nearest ones. On the scale that we had fixed beforehand, from the highest peaks of ZnO and MgO, r²SCAN's with a whole hole were 1.0 eV off on average, or 30% of the peaks' spacing, which misses our bar of 15%. That matched different peaks of MgO, so after seeing the spectra we set the scale here on ZnO alone. On it the miss is 0.5 eV (15%) with a whole hole in either functional, which is no fresh test. Half a hole does as well on the oxides, but gives no separate first peak in the hydroxide. The heights weren't checked, and we found no measured spectrum of a film like these or of a defect.", "series": "O K edges: added H atoms in amorphous InGaZnO₄", "cell": {"name": "cell 2, site 136", "atoms_with_no_defect": "In24 Ga24 Zn24 O96", "side_Å": 12.93, "film's_density_g/cm³": 5.84}, "charge": "+1", "hydrogen_is": "a hydroxyl", "atoms_within_4_Å_of_the_defect_or_described_below,_by_their_numbers_in_this_cell,_xyz_in_Å": "H 168: 0.00 0.00 0.00; O 123: 0.33 0.80 0.51; O 136: -0.47 -1.46 -0.72; Ga 35: 2.05 0.52 1.22; Zn 51: -2.35 -1.11 -0.05; Ga 40: -0.18 2.60 0.19; O 95: 2.37 -1.24 1.42; Ga 32: 0.06 -1.81 -2.46; Zn 71: 0.21 -3.07 0.27; O 114: -2.47 -0.77 1.81; O 84: 3.15 1.12 -0.22; Zn 65: -1.23 -0.25 3.15; Zn 52: 2.84 0.17 -1.93; O 156: 0.66 -0.13 3.42; O 103: -1.98 2.87 0.32; O 86: -0.10 3.26 -1.55; O 121: 1.66 -0.98 -3.07; O 133: -3.47 0.19 -1.04; O 92: 0.02 -3.04 2.17; O 89: 1.32 3.41 0.84; Zn 59: 1.40 -1.92 3.02", "O": "atom 123", "is": "a hydroxyl's O", "neighbours_(and_how_many_O_each_metal_has)": "Ga at 1.89 Å (4 O), Ga at 1.89 Å (4 O); H at 1.005 Å", "from_the_defect_Å": 1.0, "in_the_perfect_film": "Ga at 1.82 Å (4 O), Ga at 1.84 Å (5 O), Zn at 2.10 Å (4 O)", "moved_from_there_Å": 0.67, "initial-state_shift_in_r²SCAN_eV": 1.42, "of_which_the_change_from_the_perfect_film_eV": 1.33, "absorption_in_the_perfect_film": {"cross-section_in_Mb_at_every_0.5_eV_from_528_eV": {"r²SCAN, whole hole": "0.00 0.00 0.00 0.00 0.00 0.00 0.02 0.05 0.12 0.23 0.43 0.71 1.04 1.35 1.35 1.10 0.86 0.73 0.66 0.64 0.70 0.69 0.65 0.64 0.63 0.55 0.45 0.43 0.47 0.45 0.40 0.36 0.32 0.31 0.29 0.28 0.28 0.30 0.33 0.35 0.37", "r²SCAN, half a hole": "0.00 0.00 0.00 0.00 0.00 0.01 0.04 0.07 0.12 0.21 0.32 0.48 0.76 1.09 1.32 1.33 1.13 0.91 0.81 0.87 0.89 0.84 0.84 0.88 0.84 0.70 0.60 0.63 0.63 0.57 0.49 0.42 0.40 0.38 0.34 0.33 0.34 0.36 0.37 0.39 0.40", "LAK, whole hole": "0.00 0.00 0.00 0.00 0.00 0.00 0.02 0.06 0.13 0.27 0.49 0.78 1.09 1.32 1.26 1.03 0.82 0.70 0.62 0.62 0.66 0.64 0.62 0.63 0.61 0.52 0.43 0.43 0.47 0.44 0.39 0.34 0.30 0.29 0.28 0.27 0.28 0.30 0.32 0.34 0.36"}, "peaks_in_eV_(and_Mb)": {"r²SCAN, whole hole": "534.7 (1.39), 538.2 (0.70), 542.1 (0.47)", "r²SCAN, half a hole": "535.2 (1.36), 537.8 (0.90), 539.6 (0.88)", "LAK, whole hole": "534.6 (1.34), 538.1 (0.66), 542.0 (0.47)"}, "edge_eV": {"r²SCAN, whole hole": 532.55, "r²SCAN, half a hole": 532.7, "LAK, whole hole": 532.45}, "mean_energy_eV": {"r²SCAN, whole hole": 538.5, "r²SCAN, half a hole": 538.92, "LAK, whole hole": 538.42}}, "absorption_with_the_defect": {"cross-section_in_Mb_at_every_0.5_eV_from_528_eV": {"r²SCAN, whole hole": "0.00 0.00 0.00 0.00 0.00 0.00 0.00 0.00 0.00 0.00 0.01 0.04 0.13 0.29 0.58 0.87 1.14 1.24 1.08 0.94 0.91 0.98 1.19 1.45 1.27 0.94 0.83 0.78 0.62 0.47 0.38 0.34 0.33 0.34 0.36 0.36 0.34 0.33 0.34 0.34 0.33", "r²SCAN, half a hole": "0.00 0.00 0.00 0.00 0.00 0.00 0.00 0.00 0.00 0.01 0.03 0.06 0.12 0.23 0.36 0.53 0.81 1.04 1.07 0.99 0.88 0.73 0.74 0.99 1.22 1.21 1.31 1.48 1.33 0.95 0.67 0.55 0.50 0.49 0.47 0.45 0.42 0.42 0.43 0.42 0.39", "LAK, whole hole": "0.00 0.00 0.00 0.00 0.00 0.00 0.00 0.00 0.00 0.00 0.01 0.04 0.13 0.31 0.59 0.88 1.15 1.26 1.08 0.94 0.89 0.92 1.17 1.41 1.22 0.89 0.79 0.76 0.62 0.47 0.37 0.33 0.33 0.34 0.37 0.37 0.34 0.33 0.33 0.33 0.32"}, "peaks_in_eV_(and_Mb)": {"r²SCAN, whole hole": "536.4 (1.24), 539.6 (1.45)", "r²SCAN, half a hole": "536.8 (1.08), 541.5 (1.49)", "LAK, whole hole": "536.4 (1.26), 539.5 (1.42), 545.2 (0.37)"}, "edge_eV": {"r²SCAN, whole hole": 534.4, "r²SCAN, half a hole": 534.58, "LAK, whole hole": 534.37}, "mean_energy_eV": {"r²SCAN, whole hole": 539.75, "r²SCAN, half a hole": 540.55, "LAK, whole hole": 539.72}}, "change_from_the_perfect_film_eV": {"edge": {"r²SCAN, whole hole": 1.85, "r²SCAN, half a hole": 1.88, "LAK, whole hole": 1.92}, "mean energy": {"r²SCAN, whole hole": 1.25, "r²SCAN, half a hole": 1.63, "LAK, whole hole": 1.3}}, "run_times": ["r²SCAN ground state, with core levels and field gradients, in VASP, 2 runs (168 to 169 atoms): 804 to 1,333 s each on 16 vCPUs (AMD EPYC).", "r²SCAN single point with a core hole, and its absorption at that density, in VASP, 2 runs (168 to 169 atoms): 1,874 to 2,527 s each on 16 vCPUs (AMD EPYC, Intel Xeon).", "r²SCAN single point with half a core hole, and its absorption at that density, in VASP, 2 runs (168 to 169 atoms): 2,281 to 2,399 s each on 16 vCPUs (AMD EPYC).", "LAK single point with a core hole, and its absorption at that density, in VASP, 2 runs (168 to 169 atoms): 2,534 to 3,174 s each on 16 vCPUs (AMD EPYC, Intel Xeon).", "LAK ground state, with core levels and field gradients, in VASP, 2 runs (168 to 169 atoms): 508 to 1,133 s each on 16 vCPUs (AMD EPYC, Intel Xeon)."]}